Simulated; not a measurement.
{"formula": "NaInO2", "space_group": "R-3m", "property": "relaxed structure and ground state", "method": {"name": "PBEsol", "program": "dft", "in_general": "The crystal is relaxed with density functional theory in a plane-wave PAW code, using PBEsol, a GGA functional, with spin. DFT starts from a learned potential's guess (PET-MAD or PET-OMat) where that lies near the starting structure, and from the starting structure too where the guess goes far. A few collinear magnetic orders are tried wherever a moment survives, and the relaxation keeps the starting symmetry unless such an order lowers it. All this is at 0 K, for perfectly ordered crystals, without zero-point energy, spin–orbit coupling, a Hubbard U or long-range dispersion forces."}, "values": {"volume_Å3_per_atom": 12.42, "density_g_per_cm3": 5.68, "formation_energy_eV_per_atom": -1.695, "band_gap_eV": 2.02, "least_direct_gap_eV": 2.09, "magnetic_order": "none"}, "structure": {"cell": {"a": 3.242, "c": 16.377}, "sites": [["Na", "3a", 0, 0, 0], ["In", "3b", 0, 0, 0.5], ["O", "6c", 0, 0, 0.2381]], "relaxed_in": "PBEsol", "starting_structure": "a calculated one from the Materials Project", "before_relaxation": {"space_group": "R-3m", "cell": {"a": 3.246, "c": 16.278}, "sites": [["Na", "3a", 0, 0, 0], ["In", "3b", 0, 0, 0.5], ["O", "6c", 0, 0, 0.2384]]}}, "notes_on_the_results": {"notes": ["Relaxed NaInO₂: space group R-3m, 4 atoms in the primitive cell, 12.42 Å³ per atom, 5.68 g/cm³", "Neighbours: Na has 6 O at 2.44 Å [NaO₆ octahedron, angles 83 to 97°]. In has 6 O at 2.21 Å [InO₆ octahedron, angles 86 to 94°]. O has 3 In at 2.21 Å and 3 Na at 2.44 Å. The shortest Na–Na distance is 3.24 Å, In–In 3.24 Å and Na–In 3.31 Å.", "Formation energy: −1.695 eV per atom, from bcc Na (space group Im-3m), tetragonal In (space group I4/mmm) and O₂ molecules.", "Magnetism: no moments survive from a start with parallel spins.", "Band gap (PBEsol): 2.02 eV, indirect, from the zone-boundary point k = (0, 0, 1.5) to Γ. The least direct gap is 2.09 eV, at Γ. Here k is in the reciprocal axes of the conventional cell."]}, "run_times": {"this_calculation": ["PBEsol single point, 2 runs (4 atoms): 4 s (196 k-points, spin-polarised) and 4 s (864 k-points) on 4 vCPUs (AMD EPYC).", "PBEsol relaxation (4 atoms, 196 k-points, 6 steps): 5 s on 4 vCPUs (AMD EPYC).", "PBEsol single point with band energies, 2 runs (4 atoms, 196 k-points): 3 s (bands at 150 k-points) and 3 s (bands at 18 k-points) on 4 vCPUs (AMD EPYC).", "Together these used 76 vCPU-seconds."]}}